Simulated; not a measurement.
{"formula": "Er2Si2O7", "space_group": "P2_1/c", "property": "relaxed structure and formation energy", "method": {"name": "r²SCAN", "program": "our DFT code", "known_error": "On compounds of trivalent lanthanides with 4f in the core in our tests, it missed measured volumes by 1.5% and five formation enthalpies by 0.1 eV per atom on average. Its competing phases and elements may have used one too. Put on one zero, their energies agreed within 0.13 meV per atom in nine of ten, but about one magnetic run in fifty ended in another state."}, "notes": ["A learned potential took the relaxation's first steps, and DFT finished it. No distortion of lower symmetry was looked for, except any that an order of spins or orbitals brings, so the crystal may be unstable against one.", "The hull is built from a list of measured and predicted phases of these elements, in the same method. Most of those were relaxed by a learned potential and then loosely by DFT, which in a few left the potential's cell as it was.", "A label such as O1 counts that element's sites, in the structure's order.", "Er is calculated as trivalent, with its 4f electrons held in the core, so their moment and levels are left out. Its PAW file is pslibrary's, regenerated with an added f projector that was set by agreement with VASP.", "Holding 4f in the core leaves false steps in formation energy from one lanthanide to the next. In our tests against measurement, and relative to La₂O₃, the sesquioxides in plain r²SCAN are bound too weakly by 0.4 eV for each Pr, 0.25 for Nd and 0.1 for Sm, and too strongly by up to 0.1 for Tb to Er and 0.2 for Tm. Gd's and Lu's, with 4f in the valence, are 0.15 and 0.2 too weak on that scale. The steps are smaller in alloys. The energy above the hull mostly cancels these steps. A frozen 4f shell overstates the lanthanides' contraction. In our r²SCAN tests against measured cells, insulators' volumes were typically 2% too large with Pr or Nd and 1 to 2% too small with Dy to Tm, against 0.5% too large with Y, La or Lu.", "The gap in r²SCAN is usually too narrow, but the 4f levels that are left out, above all Pr's and Tb's, can really lie inside a wide gap, and make the real one narrower still."], "structure": {"cell": {"a": 4.696, "b": 10.723, "c": 5.529, "beta": 96.13}, "sites": [["Er", "4e", 0.3895, 0.1508, 0.5929], ["Si", "4e", 0.1401, 0.6128, 0.3547], ["O", "2a", 0, 0, 0], ["O", "4e", 0.1194, 0.2034, 0.2544], ["O", "4e", 0.2955, 0.5512, 0.1316], ["O", "4e", 0.3778, 0.6836, 0.5405]], "relaxed_in": "r²SCAN", "before_relaxation": {"source": "a measured one from the Crystallography Open Database", "space_group": "P2_1/c", "cell": {"a": 4.683, "b": 10.79, "c": 5.556, "beta": 96}, "sites": [["Er", "4e", 0.3883, 0.1507, 0.5932], ["Si", "4e", 0.1399, 0.6129, 0.3558], ["O", "2a", 0, 0, 0], ["O", "4e", 0.1184, 0.2016, 0.2522], ["O", "4e", 0.2948, 0.5514, 0.1347], ["O", "4e", 0.3765, 0.6809, 0.5417]]}}, "values": {"formation_energy_eV_per_atom": -3.545, "energy_above_hull_meV_per_atom": 0, "band_gap_eV": 5.62, "gap_is_direct": false, "least_direct_gap_eV": 5.66, "density_g_per_cm3": 6.03, "volume_Å3_per_atom": 12.58, "magnetic_order_without_4f_moments": "none", "dimensions_of_bonding": 3, "is_polar": false, "nearest_neighbours_Å": {"Si–O": 1.62, "Er–O": 2.22}, "neighbours": {"Er": "6 O at 2.22 to 2.29 Å", "Si": "4 O (2 at 1.62, 1 at 1.63 and 1 at 1.64 Å) [SiO₄ tetrahedron]", "O1": "2 Si at 1.63 Å (180° apart)", "O2": "1 Si at 1.62 Å and 2 Er at 2.22 and 2.26 Å", "O3": "1 Si at 1.64 Å and 2 Er at 2.23 and 2.29 Å", "O4": "1 Si at 1.62 Å and 2 Er at 2.23 and 2.25 Å"}, "shortest_distances_of_other_pairs_Å": {"Si–Si": 3.26, "Er–Si": 3.34, "Er–Er": 3.49}, "lowest_mixture_of_other_formulas": [{"formula": "Er2SiO5", "space_group": "C2/c", "share_of_atoms": 0.727, "formation_energy_eV_per_atom": -3.709, "structure_is_from": "the Materials Project"}, {"formula": "SiO2", "space_group": "P3_221", "share_of_atoms": 0.273, "formation_energy_eV_per_atom": -3.021, "structure_is_from": "the Materials Project"}], "energy_above_that_mixture_meV_per_atom": -23}, "measured": ["Measured at an unlisted temperature: a = 4.683 Å, b = 10.790 Å, c = 5.556 Å and β = 96.00° (Smolin and Shepelev, Acta Crystallographica B, 1970; COD 9011105). The relaxed volume is 0.8% smaller. In the measured cell, the relaxed fractional coordinates put every atom within 0.04 Å of its measured place.", "The measured magnetic order is antiferromagnetic, in a non-collinear pattern of four sublattices, at 0.24 K, by neutron diffraction, on a powder (Islam et al., arXiv:2310.09268, 2023). The calculation holds the 4f electrons of Er in the core, and so leaves out their moments.", "The measured ordered moment of its Er atoms is 6.55 μB, at 0.24 K, by neutron diffraction, on a powder (Islam et al., arXiv:2310.09268, 2023). The calculation holds the 4f electrons of Er in the core, and so leaves out their moments.", "The measured Néel temperature is 1.85 K, by magnetic susceptibility, on a single crystal (Islam et al., arXiv:2310.09268, 2023). The calculation holds the 4f electrons of Er in the core, and so leaves out their moments.", "A real order can be non-collinear, or repeat over a longer distance than any of the few arrangements that are calculated.", "Measured: density 5.82 g/cm³ (type D (monoclinic), powder, 293 K, pycnometer).", "Measured: volume 12.69 Å³/atom (diffraction)."], "notes_on_the_results": {"notes": ["Through its 6 O, Er shares edges with 3 Er, and corners with 6 Si. Through its 4 O, Si shares corners with 6 Er and 1 Si (Si–O–Si 180°).", "The formation energy is relative to hcp Er (taken without spin, though weak 5d moments would lower that metal by about 20 meV per atom in r²SCAN with 4f frozen), diamond Si and O₂ molecules.", "Another structure of this formula, one from the Materials Project in space group C2/m, lies 1 meV per atom below the crystal, which counts as a tie, and has nearly the same volume.", "The relaxed crystal is itself among the listed phases, one from the Materials Project, and the Materials Project or the COD lists a sample in its space group.", "No moments survive from a start with parallel spins.", "The band gap is indirect, from the zone-boundary point k = (0.5, 0, 0) to Γ. The least direct gap lies at Γ. Here k is in the reciprocal axes of the conventional cell."]}, "run_times": {"relaxation_and_ground_state": ["The learned potential PET-OMat, first guess at the structure, which DFT may not use (22 atoms): 10 s on 4 vCPUs (Intel Xeon).", "Our DFT code, r²SCAN single point, 2 runs (22 atoms): 16 s (144 k-points) and 32 s (40 k-points, spin-polarised) on 4 vCPUs (Intel Xeon).", "Our DFT code, r²SCAN relaxation (22 atoms, 40 k-points, 5 steps): 11 s on 4 vCPUs (AMD EPYC 9R45).", "Our DFT code, r²SCAN single point with band energies, 2 runs (22 atoms, 40 k-points): 5 s (bands at 21 k-points) and 8 s (bands at 99 k-points) on 16 vCPUs (AMD EPYC).", "Our DFT code, r²SCAN single point with band energies (22 atoms, 40 k-points, bands at 11 k-points): 20 s on 4 vCPUs (Intel Xeon Platinum 8259CL).", "Together these used 9.4 vCPU-minutes."]}}